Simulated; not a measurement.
{"property": "core-level binding energies and their shifts (XPS)", "surface": "bare monoclinic HfO₂(001)", "species": "TaCl5 (tantalum pentachloride), after a reaction on the surface. It is split into Cl4Ta (bonded to the surface's Hf and O) and Cl (bonded to the surface's Hf). Within the adsorbate 1 Ta–Cl bond opened. Within the slab 2 Hf–O bonds opened and 1 Hf–O bond formed.", "structure_from": "r²SCAN+rVV10 in our DFT code relaxed it, after a search with a learned potential. That search was for the whole adsorbate and met this product on the way, so other products may lie lower, and the barrier to it wasn't calculated. In that functional it lies at -4.62 eV from the clean slab and the free adsorbate.", "series": ["Core levels of the products of the adsorption of the compounds MCl5 on bare monoclinic HfO₂(001), changing the central atom M", "Core levels of the products of the adsorption of TaCl5 on monoclinic HfO₂(001), changing how the surface is ended"], "slab": "The slab was cut from the bulk crystal, with 4 trilayers, of which the lowest is held. Its back is bare and relaxed. Here its cell has 64 O, 32 Hf, Ta and 5 Cl in all, on 1.06 nm², which makes 0.95 of the added species per nm². The clean face is metastable, as a rearranged form of a slab of 96 atoms lies about 0.4 eV lower in r²SCAN+rVV10.", "definition": "A binding energy is the energy that takes one electron out of that atom's core shell, with the other electrons relaxed and the nuclei held, as in the main line of an X-ray photoelectron spectrum (XPS). It counts from the clean face's vacuum level, with the substrate's own lines held where they are on the clean face, as spectra are aligned in practice. A measured spectrum counts from the sample's Fermi level, and so lies several eV lower, so it's the distances between the lines here, the substrate's included, that compare with one. A shift is this line less the other, so that a positive one is a higher binding energy. Its initial-state part is the change in the depth of the shell's Kohn–Sham level without a hole, and its final-state part is the rest, which is negative where the hole is better screened. Satellites, multiplets and vibrations are left out.", "method": "Plane-wave PAW DFT in VASP 6.6.1, in r²SCAN, HSE06 and PBEsol, all on that one structure, with a cutoff of 450 eV, real-space projectors, Gaussian smearing of 0.05 eV, the Γ point, and the Coulomb kernel cut off across the vacuum. The PAW files are O, Hf_sv_GW, Ta_pv and Cl_GW. Each energy is the difference of two self-consistent total energies, with and without the hole (ΔSCF). The hole is spherical and has no spin, and the rest of the core is frozen. The runs have no spin. The electron leaves the slab. Our own classical correction turns the thin slab, with a hole in every cell, into a thick solid with one hole. It treats the hole as a charge in a layered dielectric (after Komsa and Pasquarello, Phys. Rev. Lett. 110, 095505, 2013), whose permittivity is the slab's own answer to a field in r²SCAN. With a hole the bands' fillings are held, with few or no empty bands, so VASP's warnings of too few bands and of their order are expected. The energy is minimised until a step gains under 3 meV, or for at most 16 steps (twice, if those still gain over 30), in PBEsol from the ground state's orbitals, and then in each other functional from the last one's. That aims at the state which grows out of the ground state, though where the hole pulls an empty level down, electrons can drift into it. Charges are Bader's, from critic2, and count the hole's own. They're only a rough guide to a shift, since a hole makes its atom's basin swell, and the border between two atoms of one element moves easily. So a species' gain of Bader electrons overstates what the hole draws from the slab, most of all where its atom is bonded to the surface. A bond here is a distance within about 0.4 Å of the sum of two covalent radii.", "scale": "The calculation gives only differences, so each functional is made to match one measured line of each element, which no shift depends on: Ta 4f7/2 at 21.6 eV from the Fermi level in tantalum (as given by the X-Ray Data Booklet), with HSE06 made to match r²SCAN on TaCl5 gas instead; Cl 2p3/2 at 207.39 eV in HCl gas (as given by Beach, 1985); Hf 4f7/2 at 14.2 eV from the Fermi level in hafnium (as given by the X-Ray Data Booklet), with HSE06 made to match r²SCAN on HfCl4 gas instead; O 1s at 539.9 eV in H2O gas (as given by Ozaki et al., 2016). ", "known_errors": "Our lab check was on OH, water and small molecules on oxides, half of them on TiO₂. r²SCAN missed 14 measured shifts between two lines of one element in one sample by 0.30 eV on average, or 11% of their mean size (HSE06 by 0.31 eV and PBEsol by 0.29 eV), and by 1.1 at most, and had the right sign in 14 of the 14 of 0.2 eV or more. It missed 4 distances between lines of unlike elements by 0.34 eV on average, or 0.16% (HSE06 by 0.26 eV and PBEsol by 0.53 eV), and by 0.5 at most. That met our own marks. It had no case like this one, with such a species on this sort of substrate, so these values' errors may be larger. A transition metal's own line in a compound is less sure: r²SCAN missed 6 measured shifts of Ti, Cr, Fe and Co between gases by 0.45 eV on average, or 18% (HSE06 by 0.30 eV). The scale of Ta and Hf is set in a metallic crystal, and carries over to other materials less well. On such scales r²SCAN's binding energies of gases were off from measurements by -0.1 to +0.1 eV for Sn, -1.2 to -0.3 eV for Ti, -1.1 to -0.3 eV for Cr, +0.3 to +0.4 eV for Fe and +0.2 to +0.9 eV for Co (at most 0.3%), and no other element was tested. A distance between such a line and another element's has that error too, and shifts between like compounds should be surer. On the molecules by which we chose the PAW files, r²SCAN's shifts differed on average from those of all-electron PySCF, whose whole core relaxes, by 0.19 eV for Ta (6%; 3 molecules; 0.07 eV in the final-state part alone), 0.09 eV for Cl (3%; 7 molecules; 0.03 eV in the final-state part alone), 0.04 eV for Hf (2%; 3 molecules; 0.25 eV in the final-state part alone) and 0.03 eV for O (2%; 8 molecules; 0.05 eV in the final-state part alone). In tests on a few insulators and semiconductors, a line moved by 0.03 eV on average and 0.16 at most with the holes twice as far apart, at the same coverage (21 holes, in PBEsol); by 0.03 eV on average and 0.10 at most with a thicker slab (9 holes, in PBEsol); by 0.01 eV on average and 0.08 at most with a finer k-mesh (15 holes, in PBEsol); by 0.03 eV on average and 0.13 at most with a cutoff of 600 eV and exact projectors (9 holes, in r²SCAN). Between our thin slabs of one compound, the distance of the substrate's own lines from each other varies by up to about 0.4 eV (0.7 in SrTiO₃). No shift of a surface species from a free molecule was checked against measurements, and such a one also has the error of the face's vacuum level. The lines are for this coverage, and include the field of the species in the other cells. In three PBEsol tests outside metals, a quarter of the coverage moved a line by 0.14 to 0.37 eV, or 14 to 27% of the species' change to the vacuum level. A line also depends on its structure: bonds 0.02 Å shorter moved one molecule's Hf 4f by 0.22 eV.", "substrate": {"about": "Its own lines are of a hole on one atom near the clean slab's middle, which is only 5 Å under its outermost atoms, moved by their initial-state shifts to the mean of that element's atoms there.", "binding_energy_eV": {"Hf 4f7/2": {"r²SCAN": 22.11, "HSE06": 22.1, "PBEsol": 21.76}, "O 1s": {"r²SCAN": 536.05, "HSE06": 536.04, "PBEsol": 536.18}}, "standard_deviation_of_those_atoms'_levels_in_r²SCAN_eV": {"Hf": 0.02, "O": 0.19}, "electronic_permittivity_in_the_slab's_middle_in_r²SCAN": 4.2, "change_of_the_vacuum_level_from_the_clean_face's_in_r²SCAN_eV": 0.67}, "lines": [{"line": "Ta 4f7/2", "atom": "Ta1", "which_is": "Ta in Cl4Ta, bonded to 4 Cl, and to 2 O of the surface", "atoms_like_it_with_itself": 1, "bond_lengths_ang": {"Cl": [2.31, 2.32, 2.4, 2.48], "surface O": [1.92, 2.03]}, "height_over_the_clean_face's_outermost_heavy_atom_ang": 1.7, "binding_energy_eV": {"r²SCAN": 32.3, "HSE06": 32.37, "PBEsol": 31.7}, "shifts": [{"from": "free TaCl5's Ta bonded to 5 Cl", "eV": {"r²SCAN": -1.54, "HSE06": -1.48, "PBEsol": -1.55}, "initial-state_part_in_r²SCAN_eV": -0.39, "final-state_part_in_r²SCAN_eV": -1.15}], "in_r²SCAN": {"bader_charge_without_and_with_the_hole_e": [2.68, 2.43], "species'_gain_of_bader_electrons_with_the_hole": 0.49, "correction_for_the_hole's_images_already_included_eV": 3.34}}, {"line": "Cl 2p3/2", "atom": "Cl2", "which_is": "Cl, bonded to 2 Hf of the surface", "atoms_like_it_with_itself": 1, "bond_lengths_ang": {"surface Hf": [2.56, 2.8]}, "height_over_the_clean_face's_outermost_heavy_atom_ang": 0.4, "binding_energy_eV": {"r²SCAN": 204.34, "HSE06": 204.36, "PBEsol": 204.35}, "shifts": [{"from": "free TaCl5's Cl bonded to Ta (the mean of 5 such atoms, at 205.97 eV in r²SCAN, which lie from 205.54 to 206.26)", "eV": {"r²SCAN": -1.63, "HSE06": -1.64, "PBEsol": -1.61}, "initial-state_part_in_r²SCAN_eV": -0.59, "final-state_part_in_r²SCAN_eV": -1.04}], "in_r²SCAN": {"bader_charge_without_and_with_the_hole_e": [-0.7, 0.01], "species'_gain_of_bader_electrons_with_the_hole": 0.19, "correction_for_the_hole's_images_already_included_eV": 3.13}}, {"line": "Cl 2p3/2", "atom": "Cl3", "which_is": "Cl in Cl4Ta, bonded to Ta, and to Hf of the surface", "atoms_like_it_with_itself": 2, "bond_lengths_ang": {"Ta": [2.48], "surface Hf": [2.57]}, "height_over_the_clean_face's_outermost_heavy_atom_ang": 1.8, "binding_energy_eV": {"r²SCAN": 204.64, "HSE06": 204.69, "PBEsol": 204.65}, "shifts": [{"from": "free TaCl5's Cl bonded to Ta (the mean of 5 such atoms, at 205.97 eV in r²SCAN, which lie from 205.54 to 206.26)", "eV": {"r²SCAN": -1.33, "HSE06": -1.31, "PBEsol": -1.31}, "initial-state_part_in_r²SCAN_eV": -0.34, "final-state_part_in_r²SCAN_eV": -0.99}], "in_r²SCAN": {"bader_charge_without_and_with_the_hole_e": [-0.59, 0.06], "species'_gain_of_bader_electrons_with_the_hole": 0.21, "range_of_the_like_atoms'_initial-state_shifts_from_this_one_eV": [0.0, 0.17], "correction_for_the_hole's_images_already_included_eV": 3.33}}, {"line": "Cl 2p3/2", "atom": "Cl4", "which_is": "Cl in Cl4Ta, bonded to Ta", "atoms_like_it_with_itself": 2, "bond_lengths_ang": {"Ta": [2.32]}, "height_over_the_clean_face's_outermost_heavy_atom_ang": 3.1, "binding_energy_eV": {"r²SCAN": 203.95, "HSE06": 204.0, "PBEsol": 203.99}, "shifts": [{"from": "free TaCl5's Cl bonded to Ta (the mean of 5 such atoms, at 205.97 eV in r²SCAN, which lie from 205.54 to 206.26)", "eV": {"r²SCAN": -2.01, "HSE06": -2.0, "PBEsol": -1.97}, "initial-state_part_in_r²SCAN_eV": -0.97, "final-state_part_in_r²SCAN_eV": -1.04}], "in_r²SCAN": {"bader_charge_without_and_with_the_hole_e": [-0.53, 0.1], "species'_gain_of_bader_electrons_with_the_hole": 0.27, "range_of_the_like_atoms'_initial-state_shifts_from_this_one_eV": [0.0, 0.14], "correction_for_the_hole's_images_already_included_eV": 3.48}}, {"line": "Hf 4f7/2", "atom": "Hf5", "which_is": "surface Hf bonded to 4 O, and to 2 Cl of the species", "atoms_like_it_with_itself": 1, "bond_lengths_ang": {"O": [1.92, 1.96, 2.13, 2.15], "species Cl": [2.56, 2.84]}, "height_over_the_clean_face's_outermost_heavy_atom_ang": -0.8, "binding_energy_eV": {"r²SCAN": 22.36, "HSE06": 22.36, "PBEsol": 21.99}, "shifts": [{"from": "the substrate's own line", "eV": {"r²SCAN": 0.24, "HSE06": 0.26, "PBEsol": 0.23}, "initial-state_part_in_r²SCAN_eV": 0.18, "final-state_part_in_r²SCAN_eV": 0.06}], "in_r²SCAN": {"bader_charge_without_and_with_the_hole_e": [2.54, 2.65], "correction_for_the_hole's_images_already_included_eV": 3.04}}, {"line": "O 1s", "atom": "O6", "which_is": "surface O bonded to 2 Hf, and to Ta of the species", "atoms_like_it_with_itself": 2, "bond_lengths_ang": {"Hf": [2.13, 2.15], "species Ta": [2.03]}, "height_over_the_clean_face's_outermost_heavy_atom_ang": 0.2, "binding_energy_eV": {"r²SCAN": 536.01, "HSE06": 536.03, "PBEsol": 536.12}, "shifts": [{"from": "the substrate's own line", "eV": {"r²SCAN": -0.04, "HSE06": -0.02, "PBEsol": -0.06}, "initial-state_part_in_r²SCAN_eV": 0.06, "final-state_part_in_r²SCAN_eV": -0.1}], "in_r²SCAN": {"bader_charge_without_and_with_the_hole_e": [-1.27, -0.79], "correction_for_the_hole's_images_already_included_eV": 3.19}}, {"line": "Hf 4f7/2", "atom": "Hf7", "which_is": "surface Hf bonded to 6 O, and to Cl of the species", "atoms_like_it_with_itself": 1, "bond_lengths_ang": {"O": [1.97, 2.1, 2.15, 2.15, 2.21, 2.35], "species Cl": [2.8]}, "height_over_the_clean_face's_outermost_heavy_atom_ang": -1.0, "binding_energy_eV": {"r²SCAN": 22.45, "HSE06": 22.45, "PBEsol": 22.06}, "shifts": [{"from": "the substrate's own line", "eV": {"r²SCAN": 0.33, "HSE06": 0.35, "PBEsol": 0.31}, "initial-state_part_in_r²SCAN_eV": 0.3, "final-state_part_in_r²SCAN_eV": 0.03}], "in_r²SCAN": {"bader_charge_without_and_with_the_hole_e": [2.63, 2.75], "correction_for_the_hole's_images_already_included_eV": 3.04}}, {"line": "Hf 4f7/2", "atom": "Hf8", "which_is": "surface Hf bonded to 5 O, and to Cl of the species", "atoms_like_it_with_itself": 1, "bond_lengths_ang": {"O": [1.96, 2.0, 2.06, 2.13, 2.61], "species Cl": [2.57]}, "height_over_the_clean_face's_outermost_heavy_atom_ang": -0.7, "binding_energy_eV": {"r²SCAN": 22.31, "HSE06": 22.32, "PBEsol": 21.94}, "shifts": [{"from": "the substrate's own line", "eV": {"r²SCAN": 0.2, "HSE06": 0.22, "PBEsol": 0.19}, "initial-state_part_in_r²SCAN_eV": 0.14, "final-state_part_in_r²SCAN_eV": 0.06}], "in_r²SCAN": {"bader_charge_without_and_with_the_hole_e": [2.59, 2.71], "correction_for_the_hole's_images_already_included_eV": 3.08}}], "agreement_of_the_functionals": {"shifts_whose_sign_they_agree_on": 7, "shifts_whose_sign_they_disagree_on": 0, "other_shifts_within_0.1_eV_of_zero_in_one_or_more": 1, "their_mean_span": "0.04 eV, or 4% of the shifts' mean size"}, "clean_face's_top_atoms'_binding_energies_in_r²SCAN_eV": ["O bonded to 2 Hf, 0.3 Å deep: 535.15", "Hf bonded to 5 O, 0.9 Å deep: 22.14", "Hf bonded to 6 O, 1.1 Å deep: 21.97", "O bonded to 3 Hf, 1.7 Å deep: 536.33", "O bonded to 4 Hf, 2.0 Å deep: 536.36", "O bonded to 4 Hf, 2.6 Å deep: 536.13"], "structure": {"about": "In Å, with z along the outward normal. The atoms with lines are numbered, and the rest of the species and the slab's nearest atoms follow.", "cell_ang": [[10.179, 0.0, 0.0], [0.0, 10.368, 0.0], [0.0, 0.0, 24.0]], "atoms": ["Ta1 0.00 0.00 0.00", "Cl2 -2.59 -2.23 -1.26", "Cl3 2.46 -0.29 0.16", "Cl4 -0.48 -1.72 1.47", "Hf5 -3.66 -0.25 -2.48", "O6 0.26 -1.42 -1.44", "Hf7 -0.33 -3.06 -2.68", "Hf8 2.06 -0.73 -2.34", "Cl -2.28 0.73 -0.20", "Cl 0.32 1.60 1.63", "O 0.43 1.12 -1.50", "O -4.89 0.96 -1.63", "O -2.23 0.85 -3.28", "O 3.69 -1.78 -2.08", "O 0.62 -4.41 -1.61", "O 2.84 0.88 -3.24", "O 1.24 -2.03 -3.72", "O -1.94 -4.26 -3.29", "O -4.09 -1.90 -3.76", "O -4.60 0.60 -4.23", "O -1.29 -2.11 -4.43", "O 0.62 -4.55 -4.23", "O 0.44 0.65 -4.23", "O -4.55 -4.62 -1.73", "O -1.77 3.50 -1.93", "Hf -3.07 1.69 -5.13", "Hf 1.78 -5.64 -2.60", "Hf -5.90 2.23 -2.79", "Hf -0.72 2.14 -2.85", "O -6.36 -2.40 -4.76", "Hf -2.82 -3.34 -5.06", "Hf -5.26 -0.94 -5.50", "Hf -5.49 -3.28 -2.91", "Hf 2.12 -3.46 -5.16"]}, "run_times": ["the ground state of a slab in VASP, in PBEsol and then r²SCAN and then HSE06, with its answer to a field (102 atoms): 2,075 s on 16 vCPUs (AMD EPYC).", "a core hole of a slab in VASP, in PBEsol and then r²SCAN and then HSE06, 8 runs (102 atoms): 1,224 to 1,782 s each on 16 vCPUs (AMD EPYC, Intel Xeon)."]}